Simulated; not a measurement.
{"formula": "Sc2AgZn3", "space_group": "Fmmm", "property": "plasma frequency and Fermi velocity", "method": {"name": "r²SCAN", "program": "The DFT code and BoltzTraP2 26.3.1", "known_error": "In our tests on 28 metals, its plasma frequencies missed the measured ones by 13% in the median and were mostly too high, most of all in the magnets Fe and FeSn, at 1.7 and 2.6 times the measured."}, "notes": ["BoltzTraP2 interpolated the bands from 1152 irreducible k-points. The sums over the Fermi surface are at 300 K, without spin–orbit coupling. The plasma frequency is Drude's, unscreened. All electrons are taken to have one mean free path λ, which isn't calculated. Correlations that make electrons heavier are left out."], "structure": {"cell": {"a": 6.28, "b": 8.813, "c": 15.274}, "sites": [["Sc", "8f", 0.25, 0.25, 0.25], ["Sc", "8g", 0.2491, 0, 0], ["Ag", "8i", 0, 0, 0.1669], ["Zn", "8i", 0, 0, 0.3366], ["Zn", "16m", 0, 0.2453, 0.4183]], "relaxed_in": "r²SCAN", "starting_structure": "a calculated one from the Alexandria database"}, "values": {"plasma_frequency_eV": 4.7, "rms_fermi_velocity_1e5_m_per_s": 5.46, "resistivity_times_mean_free_path_1e-16_ohm_m2": 12.8, "lowest_plasma_frequency_eV": 3.86, "highest_plasma_frequency_eV": 5.99, "resistivity_times_mean_free_path_along_best_axis_1e-16_ohm_m2": 8.29, "resistivity_times_mean_free_path_along_worst_axis_1e-16_ohm_m2": 17.6}, "ground_state": {"method": "r²SCAN", "program": "dft", "energy_above_hull_meV_per_atom": 34, "magnetic_order": "none"}, "notes_on_the_results": {"notes": ["The plasma frequency is 5.99 eV along a, 3.96 along c and 3.86 along b, with a root mean square of 4.70. On their own k-mesh, these sums have 0.50 states per eV and atom at the Fermi level.", "The resistivity times λ is 8.29 × 10⁻¹⁶ Ω m² along a, 17.3 along c and 17.6 along b, with a harmonic mean of 12.8."]}, "run_times": {"this_property": ["r²SCAN single point with band energies, 7 runs (12 atoms, 240 k-points): from 10 s (bands at 70 k-points) to 41 s (bands at 1,152 k-points) on 16 vCPUs (AMD EPYC), summing to 2.8 min.", "BoltzTraP2, band interpolation and Boltzmann transport, 4 runs (12 atoms, 8 bands): from 4 s (70 irreducible k-points) to 10 s (1,152 irreducible k-points) on 4 vCPUs (AMD EPYC), summing to 25 s.", "Together these used 46 vCPU-minutes."]}}